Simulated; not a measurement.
{"formula": "Ni3InSnS2", "space_group": "R-3m", "property": "magnetic moments under pressure", "method": {"name": "r²SCAN, from cells of slightly less and more volume with the shape and atoms relaxed, at 0 K", "program": "dft", "known_error": "In our tests of r²SCAN on three strongly magnetic metals, the net moment's fall with pressure was within 12% of the measured one in two of them, but three times too small in YFe₂, and in 29 crystals whose d ln m/d ln V was 1 or more, another meta-GGA found no magnetic order in half, and typically differed by a factor of two in the rest."}, "notes": ["The values leave out spin–orbit coupling."], "caution": "The crystal's structure or ground state is in some doubt; see the notes after the results.", "structure": {"cell": {"a": 5.454, "c": 13.213}, "sites": [["Ni", "9d", 0.5, 0, 0.5], ["In", "3b", 0, 0, 0.5], ["Sn", "3a", 0, 0, 0], ["S", "6c", 0, 0, 0.278]], "relaxed_in": "r²SCAN", "starting_structure": "a calculated one from the Open Quantum Materials Database"}, "values": {"log_moment_slope_with_log_volume": null, "hydrostatic_bulk_modulus_GPa": 79.7}, "ground_state": {"method": "r²SCAN", "program": "dft", "energy_above_hull_meV_per_atom": 26, "magnetic_order": "ferromagnetic", "kind_of_order_is_decided_in_this_method": false}, "notes_on_the_results": {"notes": ["With 2% less and more volume (steps of 0.02 in ln V), and the shape and atoms relaxed, in the same magnetic order, the pressure changes by +1.74 and −1.44 GPa, which is a bulk modulus of 79.7 GPa. Each 1% of volume changes a by 0.34% and c by 0.33%.", "The moments are too weak for a slope, at 0.045 μB per atom. From the squeezed cell to the stretched one, the integral of the spin density's size is 0.036, 0.045 and 0.089 μB per atom.", "The remaining notes are on the crystal's structure and ground state.", "The crystal lies 26 meV per atom above another structure of this formula, one from OQMD in space group R-3m too but with its atoms arranged differently.", "The magnetic order is undecided, since the lowest states are too close to rank with confidence. DFT often gives a metal weak moments that the real one lacks, so this one's may not be real."]}, "run_times": {"this_property": ["r²SCAN relaxation in a fixed cell, 7 runs (7 atoms, 9×9×9 k-mesh, spin-polarised): from 15 s to 35 s (both of those: 2 steps) on 16 vCPUs (Intel Xeon), summing to 2.3 min."]}}